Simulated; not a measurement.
{"formula": "Sr3VO6", "space_group": "Cmc2_1", "property": "barrier to an ion's migration", "of": {"ion": "Sr", "charge": 2, "mechanism": "vacancy", "path": "the easiest"}, "method": {"name": "a search for hops in the learned potential PET-OMat, which gave no path to be calculated in r²SCAN", "program": "UPET 0.3.1 and ASE 3.30", "known_error": "For doubly charged ions in magnets we have compared only two barriers with measurements, and r²SCAN+U was within the measured range for Co in CoO, and 0.4 eV above it for Ni in NiO, where half of that came from a saddle that ended in a higher electronic state."}, "notes": ["Within one search, any second potential only recalculates the energies, with no atom moved, and its figures aren't given here.", "The remaining notes are on the crystal's structure and ground state.", "Where the moments lie on non-metals, the gap in r²SCAN can be far narrower than a hybrid functional's.", "r²SCAN can choose the wrong magnetic order, or give one to a crystal that really has none."], "caution": "The crystal's structure or ground state is in some doubt; see the notes after the results.", "values": {"barrier_eV": null}, "structure": {"cell": {"a": 9.893, "b": 12.388, "c": 5.439}, "sites": [["Sr", "4a", 0, 0.1039, 0], ["Sr", "8b", 0.1938, 0.3912, 0.0339], ["V", "4a", 0, 0.3047, 0.5765], ["O", "4a", 0, 0.2939, 0.2601], ["O", "4a", 0, 0.4353, 0.6798], ["O", "8b", 0.1382, 0.2445, 0.7071], ["O", "8b", 0.1626, 0.0091, 0.2682]], "relaxed_in": "r²SCAN", "starting_structure": "a calculated one from the Alexandria database"}, "ground_state": {"method": "r²SCAN", "program": "dft", "energy_above_hull_meV_per_atom": 79, "magnetic_order": "antiferromagnetic"}, "notes_on_the_results": {"notes": ["No barrier is given, since in the learned potential PET-OMat the atoms round the vacancy rearrange too far for it to be followed from site to site, which can be a sign that the crystal itself is unstable. That rests on structures that the potential relaxed and DFT didn't.", "The remaining notes are on the crystal's structure and ground state.", "In its magnetic order, a distortion strains the crystal by up to 0.4% and shifts atoms by up to 0.08 Å, which is averaged out in the structure that is given."]}, "run_times": {"this_property": ["The learned potential PET-OMat, relaxations and nudged elastic bands for a vacancy's hops, unfinished (79 atoms): 2.3 min on 16 vCPUs (Intel Xeon)."]}}